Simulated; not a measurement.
{"formula": "Ca2Sn2S5", "space_group": "Cmc2_1", "property": "surface energy and band edges", "of": {"face": "(0 0 1)", "terminations": ["S, with Sn at 1.50 Å beneath it as cut", "S, with Sn at 0.55 Å beneath it as cut"]}, "method": {"name": "r²SCAN+rVV10 on a slab", "program": "dft"}, "notes": ["The cut isn't flat, but goes round some atoms.", "The cut breaks 8.1 Ca–S (2.86 to 3.10 Å) bonds per nm², for the two new faces together.", "The slab's two sides differ, so its energy and stress are their means, and any pair of numbers is in the order of the terminations.", "The slab is bare and stoichiometric. A learned potential (PET-OMat) chose its cut.", "The values leave out spin–orbit coupling.", "The remaining notes are on the crystal's structure and ground state.", "The gap in r²SCAN+rVV10 is typically 20 to 30% too narrow, by our tests."], "caution": "Some of these results are doubtful; see the notes after them.", "values": {"mean_surface_energy_J_per_m2": null, "ionisation_energy_eV": null, "electron_affinity_eV": null}, "structure": {"cell": {"a": 3.849, "b": 19.276, "c": 12.199}, "sites": [["Ca", "4a", 0, 0.1315, 0], ["Ca", "4a", 0, 0.1472, 0.3305], ["Sn", "4a", 0, 0.2021, 0.6144], ["Sn", "4a", 0, 0.4741, 0.2545], ["S", "4a", 0, 0.0064, 0.6316], ["S", "4a", 0, 0.2749, 0.9646], ["S", "4a", 0, 0.3326, 0.6599], ["S", "4a", 0, 0.3604, 0.3294], ["S", "4a", 0, 0.4493, 0.9035]], "relaxed_in": "r²SCAN+rVV10", "starting_structure": "a calculated one from the Open Quantum Materials Database", "slab": {"atoms": 36, "thickness_A": 24.4, "surface_cell": {"a": 3.85, "b": 9.83, "gamma": 78.7}}}, "ground_state": {"method": "r²SCAN+rVV10", "program": "dft", "energy_above_hull_meV_per_atom": 108, "magnetic_order": "none"}, "notes_on_the_results": {"notes": ["As cut, the slab seems to have an electric field inside, from a polar cut or from charge that passes between its sides, and it wasn't relaxed. Another termination of this face needn't have one. Such a field tilts a slab's levels, and makes its energy depend on its thickness. So its figures are unreliable, and none is given as a value."], "on_the_method": {"known_error": "None applies, since it gives no value."}}, "run_times": {"this_property": ["The learned potential PET-OMat, first guess at the structure, which DFT may not use (18 atoms): 9 s on 4 vCPUs (AMD EPYC).", "The learned potential PET-OMat, screening and relaxations of candidate slabs, 5 runs (at most 128 atoms): from 43 s (1 face) to 5.4 min (14 faces) on 16 vCPUs, summing to 15 min.", "r²SCAN+rVV10 relaxation in a fixed cell, 7 runs (cell with vacuum): from 23 s (36 atoms, 10 k-points, 6 steps) to 3.6 min (54 atoms, 20 k-points, 6 steps) on 16 vCPUs, summing to 12 min.", "r²SCAN+rVV10 single point, 24 runs: from 9 s (18 atoms, 52 k-points) to 12 min (108 atoms, 32 k-points, cell with vacuum) on 16 vCPUs, summing to 48 min.", "r²SCAN+rVV10 single point, 4 runs (18 atoms): from 30 s (36 k-points) to 36 s (30 k-points) on 4 vCPUs (Intel Xeon), summing to 2.1 min.", "r²SCAN+rVV10 single point with band energies, 2 runs (cell with vacuum): 3.1 min (54 atoms, 12 k-points, bands at 21 k-points) and 14 min (162 atoms, 6 k-points, bands at 9 k-points) on 16 vCPUs (Intel Xeon).", "r²SCAN+rVV10 single point with band energies, 2 runs (18 atoms, bands at 1 k-point): 9 s (20 k-points) and 36 s (60 k-points) on 4 vCPUs.", "HSE06 single point with band energies (18 atoms, 60 k-points, bands at 1 k-point): 31 s on 32 vCPUs (Intel Xeon).", "HSE06 single point (108 atoms, 2 k-points, cell with vacuum): 5.7 min on 16 vCPUs (Intel Xeon).", "Together these used 26 vCPU-hours.", "These runs were for 8 cuts of its faces together."]}}